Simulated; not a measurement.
{"material": "amorphous Ge₂₂In₁₄S₅₈Se₆", "nominal_atomic_percent": {"Ge": 22.0, "In": 14.0, "S": 58.0, "Se": 6.0}, "how_its_cells_were_made": "A learned potential (a NEP) cooled 6 melts of about 100 atoms (starting temperature 1200 K) at 0.7 K/ps, under 0.3 GPa, and another, PET-MAD, annealed them. VASP, in r²SCAN+rVV10 without spin, then relaxed each glass's atoms and volume at 0 K. The melts were cooled under a load, which was chosen to bring six trial glasses near their measured densities. So fast a quench leaves more disorder than a real glass has, and the composition may really crystallise or unmix.", "cell": "Number 1 of 6. One cell's values scatter about the glass's.", "atoms_in_the_cell": {"Ge": 22, "In": 14, "S": 58, "Se": 6}, "structure": {"method": "A learned potential's quench, last relaxed in r²SCAN+rVV10 by our DFT code.", "cubic_cell_side_angstrom": 13.808, "positions_angstrom": {"Ge": [[4.59, 10.72, 5.8], [8.55, 9.74, 2.98], [1.95, 11.76, 10.65], [11.47, 2.9, 2.21], [5.37, 4.57, 10.77], [4.23, 2.43, 4.0], [11.33, 10.58, 0.56], [6.88, 1.76, 12.36], [10.18, 2.05, 5.32], [12.86, 8.7, 7.14], [1.37, 3.14, 5.98], [4.42, 12.76, 13.11], [6.78, 5.95, 7.71], [7.25, 4.05, 4.88], [0.79, 9.86, 13.44], [8.4, 6.34, 10.95], [12.25, 2.94, 7.9], [5.27, 8.49, 9.83], [6.13, 12.74, 7.34], [1.32, 11.21, 7.72], [2.2, 7.66, 2.04], [9.91, 11.66, 8.04]], "In": [[2.19, 6.06, 12.82], [0.75, 5.09, 8.95], [7.57, 13.67, 9.75], [12.5, 0.25, 0.64], [1.21, 3.97, 1.81], [4.36, 9.34, 13.2], [8.8, 7.42, 0.65], [11.51, 6.35, 9.48], [6.49, 7.74, 4.64], [0.73, 6.85, 5.23], [10.25, 13.03, 3.01], [10.5, 13.07, 11.29], [12.96, 3.5, 12.19], [4.75, 2.02, 0.9]], "S": [[6.58, 13.36, 12.75], [0.54, 6.38, 1.27], [8.14, 11.88, 3.2], [6.27, 9.01, 11.76], [2.07, 8.59, 12.15], [12.44, 5.11, 7.42], [13.52, 1.76, 6.52], [0.99, 7.56, 7.63], [8.77, 5.44, 2.13], [3.09, 0.65, 13.52], [4.94, 2.49, 11.39], [11.15, 0.09, 5.09], [12.56, 0.87, 12.18], [6.24, 4.1, 8.79], [3.67, 3.87, 2.29], [11.01, 3.82, 4.18], [4.42, 11.26, 0.89], [4.99, 12.88, 5.49], [0.85, 11.96, 12.64], [5.2, 7.0, 6.63], [13.5, 5.96, 11.07], [11.39, 13.17, 9.07], [5.24, 9.75, 3.93], [8.06, 2.0, 4.58], [8.72, 1.61, 11.1], [2.51, 1.49, 5.02], [5.91, 10.47, 7.62], [10.13, 2.41, 7.54], [6.84, 5.45, 12.23], [5.17, 3.72, 5.56], [6.9, 5.46, 3.05], [13.44, 2.69, 9.76], [9.66, 7.68, 12.17], [10.19, 1.21, 1.43], [13.09, 10.92, 6.88], [2.38, 10.49, 5.88], [4.09, 11.66, 11.18], [12.48, 11.93, 2.01], [1.39, 9.75, 1.78], [1.57, 3.62, 13.08], [1.67, 9.88, 9.49], [2.82, 7.43, 4.1], [8.26, 13.43, 7.25], [12.35, 7.94, 5.13], [3.57, 5.87, 10.59], [5.36, 0.89, 3.01], [2.53, 4.16, 7.55], [5.31, 0.2, 8.92], [11.34, 8.64, 8.76], [8.79, 8.53, 4.8], [7.56, 7.54, 9.15], [8.43, 5.29, 6.33], [10.54, 9.02, 1.99], [9.7, 4.82, 10.05], [7.07, 8.89, 1.53], [7.03, 2.83, 0.42], [0.57, 4.5, 4.4], [12.5, 9.24, 13.02]], "Se": [[8.58, 11.33, 10.17], [11.52, 4.48, 0.45], [4.11, 7.0, 0.75], [1.51, 13.28, 8.89], [13.62, 1.8, 2.48], [9.66, 11.93, 13.53]]}}, "density": {"method": "The volume that VASP's r²SCAN+rVV10 gave after the learned potential's quench.", "known_error": "It was about 4% under the measured density in 32 chalcogenide glasses and films.", "g_per_cm3": 3.49}, "thermal_conductivity": {"method": "Calculated by the harmonic theory of Allen and Feldman, in r²SCAN+rVV10 without spin, by our plane-wave PAW DFT code. That relaxed the cell's atoms again at its volume, to 0.003 eV/Å, and found its force constants by perturbation theory, at 300 eV and Γ. They were interpolated to 4×4×4 wavevectors, with the long-ranged forces of the Born charges. A mode's diffusivity sums its couplings to the others by the heat flux, and we gave that sum's delta function a Gaussian's standard deviation of 0.57 meV, which is four spacings of the lower half of the modes. The modes have Bose–Einstein statistics, and the structure is frozen at every temperature. Anharmonicity, the long free paths of sound waves, any electrons' heat and a film's interfaces are left out.", "known_error": "It usually reads low, and it failed its check on changes. For about 35 chalcogenide glasses and films at room temperature, it gave a median of about 0.75 of the measured value, and 0.6 to 1.15 for eight in ten. Most bulk selenides read about 0.7, as did Ge₂Sb₂Te₅, the best-measured film, while one laboratory's films and two Te-rich glasses mostly read high. It followed the changes among bulk Ge–Ga–Se glasses, but among like tellurides it did worse than assuming none. Other temperatures are unchecked, and many such glasses soften or crystallise below 600 K.", "at_300_k_w_per_m_k": 0.21, "along_x_y_and_z_at_300_k_w_per_m_k": [0.203, 0.194, 0.231], "by_temperature_w_per_m_k": {"100 K": 0.169, "150 K": 0.189, "200 K": 0.2, "250 K": 0.206, "300 K": 0.21, "400 K": 0.214, "500 K": 0.216, "600 K": 0.217}}, "dielectric_response": {"method": "Perturbation theory in r²SCAN+rVV10 by our DFT code, on one shifted k-point, with the ions' part from the harmonic modes at Γ. One soft mode can dominate that part in a cell.", "known_error": "These weren't checked against measurements, and defect levels in a quenched cell's gap can inflate them. In 99 chalcogenide cells the electronic constant was a median 6% above that of a method in VASP, and the static one 9%.", "electronic_dielectric_constant": 5.5, "static_dielectric_constant": 10.6, "mean_born_charges_e": {"Ge": 2.67, "In": 2.89, "S": -1.57, "Se": -1.35}}, "run_times": ["r²SCAN+rVV10 relaxation, perturbation theory with a field and Allen–Feldman sums in our DFT code (100 atoms): 609 s on 16 vCPUs (AMD EPYC)."]}